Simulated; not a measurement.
{"formula": "CaIr4Sb12", "space_group": "Im-3", "property": "relaxed structure and formation energy", "method": {"name": "r²SCAN", "program": "our DFT code", "known_error": "On compounds other than oxides and halides in our tests, it missed measured formation enthalpies by 0.06 eV per atom and volumes by 1.6% on average. Its competing phases and elements may have used any of our builds. Put on one zero, their energies agreed within 0.13 meV per atom in nine of ten, but about one magnetic run in fifty ended in another state."}, "notes": ["A learned potential took the relaxation's first steps, and DFT finished it. No distortion of lower symmetry was looked for, except any that an order of spins or orbitals brings, so the crystal may be unstable against one.", "The values with spin–orbit coupling rest on a further run, with no atom moved. All the others leave it out. In our tests on six compounds, our DFT code and VASP differed by 0.01 eV per atom on average in the coupling's effect on the formation energy.", "The hull is built from a list of measured and predicted phases of these elements, in the same method. Most of those were relaxed by a learned potential and then loosely by DFT, which in a few left the potential's cell as it was.", "In our tests the cohesive energies of 22 transition metals missed by 0.4 eV per atom on average, and a compound carries its elements' errors in proportion.", "The states at the Fermi level are averaged over about 0.1 eV.", "The formation energy is relative to fcc Ca, fcc Ir and rhombohedral Sb.", "Our list of phases has no other structure of this formula, so none was compared."], "structure": {"cell": {"a": 9.403}, "sites": [["Ca", "2a", 0, 0, 0], ["Ir", "8c", 0.25, 0.25, 0.25], ["Sb", "24g", 0, 0.1537, 0.338]], "relaxed_in": "r²SCAN", "before_relaxation": {"source": "a calculated one from the Alexandria database", "space_group": "Im-3", "cell": {"a": 9.469}, "sites": [["Ca", "2a", 0, 0, 0], ["Ir", "8c", 0.25, 0.25, 0.25], ["Sb", "24g", 0, 0.1546, 0.3381]]}}, "values": {"formation_energy_eV_per_atom": -0.417, "energy_above_hull_meV_per_atom": 73, "cohesive_energy_eV_per_atom": 4.01, "band_gap_eV": 0.0, "states_at_fermi_level_per_eV_per_atom": 0.25, "unenhanced_sommerfeld_coefficient_mJ_per_K2_per_mol_of_atoms": 0.59, "density_g_per_cm3": 9.07, "volume_Å3_per_atom": 24.45, "magnetic_order": "none", "formation_energy_with_spin_orbit_eV_per_atom": -0.407, "band_gap_with_spin_orbit_eV": 0.0, "states_at_fermi_level_with_spin_orbit_per_eV_per_atom": 0.24, "dimensions_of_bonding": 3, "is_polar": false, "nearest_neighbours_Å": {"Ir–Sb": 2.65, "Ca–Sb": 3.49}, "neighbours": {"Ca": "12 Sb at 3.49 Å [distorted icosahedron]", "Ir": "6 Sb at 2.65 Å [octahedron, angles 85 to 95°]", "Sb": "2 Ir at 2.65 Å, 2 Sb at 2.89 and 3.05 Å and 1 Ca at 3.49 Å"}, "lowest_mixture_of_other_formulas": [{"formula": "IrSb3", "space_group": "Im-3", "share_of_atoms": 0.753, "formation_energy_eV_per_atom": -0.403, "structure_is_from": "the Materials Project"}, {"formula": "IrSb2", "space_group": "P2_1/c", "share_of_atoms": 0.141, "formation_energy_eV_per_atom": -0.434, "structure_is_from": "the Materials Project"}, {"formula": "Ca5Sb4", "space_group": "Cmce", "share_of_atoms": 0.106, "formation_energy_eV_per_atom": -1.189, "structure_is_by_analogy": true}], "energy_above_that_mixture_meV_per_atom": 73}, "notes_on_the_results": {"notes": ["No moments survive from a start with parallel spins.", "Its Fermi level lies about 0.5 eV above a gap of about 0.3 eV, with 2 electrons between them for every 17 atoms."]}, "run_times": {"relaxation_and_ground_state": ["The learned potential PET-MAD, first guess at the structure, which DFT may not use (17 atoms): 14 s on 4 vCPUs (AMD EPYC).", "Our DFT code, r²SCAN single point, 3 runs (17 atoms): from 14 s (5×5×5 k-mesh, light settings) to 18 s (3×3×3 k-mesh, spin-polarised) on 4 vCPUs, summing to 47 s.", "Our DFT code, r²SCAN single point (17 atoms, 5×5×5 k-mesh, spin-polarised, light settings): 8 s on 16 vCPUs (Intel Xeon).", "Our DFT code, r²SCAN relaxation (17 atoms, 5×5×5 k-mesh, 5 steps): 13 s on 16 vCPUs (Intel Xeon).", "Our DFT code, r²SCAN single point with band energies (17 atoms, 5×5×5 k-mesh, bands at 35 k-points): 16 s on 16 vCPUs (Intel Xeon).", "Our DFT code, r²SCAN single point with density of states (17 atoms, 4×4×4 k-mesh, 8×8×8 k-mesh for the density of states): 7 s on 16 vCPUs (AMD EPYC).", "Our DFT code, r²SCAN+SOC single point with density of states (17 atoms, 4×4×4 k-mesh, 8×8×8 k-mesh for the density of states): 99 s on 16 vCPUs (Intel Xeon).", "Together these used 42 vCPU-minutes."]}}